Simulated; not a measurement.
{"formula": "SrCaIrO6", "space_group": "P-31c", "property": "magnetic ground state among collinear orders", "method": {"name": "r²SCAN", "program": "The DFT code, and the DFT code for spin–orbit coupling, in r²SCAN's locally collinear form", "known_error": "On oxides and halides that come out as metals without a U in our tests, it told rightly whether a magnet has a net moment or is an antiferromagnet in 25 of 44, and gave moments to 32 of 38 that have no magnetic order. Its competing phases and elements may have used any of our builds. Put on one zero, their energies agreed within 0.13 meV per atom in nine of ten, but about one magnetic run in fifty ended in another state."}, "notes": ["The moments are spins alone, and a site's is that within a sphere whose radius is about 0.4 of its atom's shortest bond. That holds only a third to three quarters of a 4d or 5d ion's spin.", "The values with spin–orbit coupling rest on a further run, with no atom moved and the spins started along c. All the others leave it out.", "The polarisation is averaged over about 0.1 eV.", "Without a U, r²SCAN can turn an insulating oxide or halide with moments into a metal.", "The magnetic orders were compared without spin–orbit coupling, which is strong on Ir, and can change which is lowest.", "r²SCAN can give a metal moments that are too large, or that the real one lacks, and can choose the wrong order."], "caution": "Some of these results are doubtful; see the notes after them.", "structure": {"cell": {"a": 5.594, "c": 9.994}, "sites": [["Sr", "2b", 0, 0, 0], ["Ca", "2c", "1/3", "2/3", 0.25], ["Ir", "2d", "2/3", "1/3", 0.25], ["O", "12i", 0.0579, 0.3944, 0.6434]], "relaxed_in": "r²SCAN", "starting_structure": "a calculated one from the Alexandria database"}, "values": {"magnetic_order": "ferromagnetic", "kind_of_order_is_decided_in_this_method": true, "net_moment_μB_per_formula_unit": 1.0, "magnetisation_T": 0.086, "site_moments_μB": {"Ir": 0.39, "O": 0.05}, "spin_polarisation_at_fermi_level_percent": 99, "with_spin_orbit": {"sizes_of_spin_moments_μB": {"Ir": 0.33}, "net_spin_moment_μB_per_formula_unit": 0.88}, "without_it_on_the_same_k_points": {"sizes_of_spin_moments_μB": {"Ir": 0.39}, "net_spin_moment_μB_per_formula_unit": 1.0}, "list_of_orders": [{"order": "parallel spins", "energy_meV_per_magnetic_atom": 0}, {"order": "spins opposed in none of the Ir–Ir pairs at 5.59 Å and half at 5.95 Å", "energy_meV_per_magnetic_atom": 9.0}, {"order": "spins opposed in none of the Ir–Ir pairs at 5.59 Å and all at 5.95 Å", "energy_meV_per_magnetic_atom": 19.0}, {"order": "spins opposed in 2/3 of the Ir–Ir pairs at 5.59 Å and 2/3 at 5.95 Å", "energy_meV_per_magnetic_atom": 31}]}, "ground_state": {"method": "r²SCAN", "program": "The DFT code, and the DFT code for spin–orbit coupling, in r²SCAN's locally collinear form", "energy_above_hull_meV_per_atom": 164}, "notes_on_the_results": {"notes": ["By their coarse meshes of k-points, the list's energies can be several meV off.", "This is the lowest state found from nine collinear starts. The list's distances and energies, per Ir, are from rougher runs with fewer k-points, on the structure relaxed from parallel spins. With the full k-points, and relaxed only where that promised a gain, the best other state lies 8.4 meV per Ir higher. The list leaves out further states, from +35 up.", "The Ir ions lie on a symmetry axis and, by a rough count from the net moment, may have their d level partly filled. Uniform strains that split it led to no clearly lower state, but no run started from a Jahn–Teller distortion that alternates from ion to ion. So r²SCAN could have missed a gap that needs such a distortion, or an order of the orbitals or charges.", "The minority spin has a gap of 0.82 eV, with the Fermi level within 0.05 eV of its upper edge.", "With spin–orbit coupling, Ir's spin density can point many ways within each atom, and r²SCAN has no unique form for that. The run with it takes the locally collinear form, which follows the spin's direction at each point. The gap and Ir's spin can depend strongly on that choice, and on the code. The projected form, which is the DFT code's default and takes only the spin along one axis, tends to give narrower gaps, and the multicollinear form wider ones. None is known to be the most accurate.", "The integral of the spin density's size, whatever its direction, is 0.93 μB per formula unit with the coupling and 1.04 without it."]}}